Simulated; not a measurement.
{"title": "HF breaking the Si–O back bond of (*N)(*O)₂Si(NH₂), on amorphous Si₂N₂O with 1.7 NH₂, 3.4 OH and 3.4 NH per nm², at site 2", "sort": "cleavage of a back bond", "process": "chemical etching, by neutral molecules or atoms in a vacuum, with no ions, light or solvent", "equation": "(*N)(*O)₂Si(NH₂) + HF(g) → (*N)(*O)SiF(NH₂) + *OH", "notation": "A star marks an atom that is bound to the rest of the solid, a dot a dangling bond, and (g) one molecule or atom in the gas.", "surface": "amorphous Si₂N₂O with 1.7 NH₂, 3.4 OH and 3.4 NH per nm². The values are those of this slab's site 2 alone, and a glass's other sites can differ widely, even with the same formula.", "molecules": ["HF, hydrogen fluoride"], "series": [{"series": "A molecule breaks one of a surface atom's bonds (the proton's relay: none; the surface: amorphous Si₂N₂O with 1.7 NH₂, 3.4 OH and 3.4 NH per nm²; the site: 2; the bond: to *O (a back bond); the atom's end groups: (NH₂); the atom's bonds to the solid: 3)", "what_changes": "the etchant", "here": "HF"}, {"series": "A molecule breaks one of a surface atom's bonds (the etchant: HF; the surface: amorphous Si₂N₂O with 1.7 NH₂, 3.4 OH and 3.4 NH per nm²; the site: 2; the bond: to *O (a back bond); the atom's end groups: (NH₂); the atom's bonds to the solid: 3)", "what_changes": "the proton's relay", "here": "none"}, {"series": "A molecule breaks one of a surface atom's bonds (the etchant: HF; the proton's relay: none; the surface: amorphous Si₂N₂O with 1.7 NH₂, 3.4 OH and 3.4 NH per nm²; the site: 2; the atom's end groups: (NH₂); the atom's bonds to the solid: 3; the kind of bond: one to the solid)", "what_changes": "the bond", "here": "to *O (a back bond)"}, {"series": "A molecule breaks one of a surface atom's bonds (the etchant: HF; the proton's relay: none; the surface: amorphous Si₂N₂O with 1.7 NH₂, 3.4 OH and 3.4 NH per nm²; the site: 2; the bond: to *O (a back bond); the atom's bonds to the solid: 3)", "what_changes": "the atom's end groups", "here": "(NH₂)"}, {"series": "A molecule breaks one of a surface atom's bonds (the etchant: HF; the proton's relay: none; the atom's end groups: (NH₂); the atom's bonds to the solid: 3; the kind of bond: one to the solid)", "what_changes": "the surface and its site, and where an atom has unlike bonds the one that breaks", "here": "amorphous Si₂N₂O with 1.7 NH₂, 3.4 OH and 3.4 NH per nm²; site 2; (*N)(*O)₂Si(NH₂); bond to *O (a back bond)"}], "method": {"slab": "The slab was cut from a glass that learned NEP potentials quenched from the melt, and that r²SCAN+rVV10 relaxed to zero stress. Its lower part is held, and the cut bonds there are capped with H. The learned PET-MAD-S 1.6 annealed both the glass and the slab's top, and r²SCAN+rVV10 then chose among several forms. For this record DFT relaxed all but the 43 held atoms of the slab's 115 (Si₃₅N₃₈H₂₄O₁₈), in a periodic cell of 10.92 by 10.79 Å at 90° (1.18 nm²) that is 27.5 Å high. The cell's sides and the held atoms' places were set beforehand, with our DFT code, another plane-wave PAW code.", "dft": "Plane-wave PAW DFT in VASP 6.6.1, with a cutoff of 500 eV, the Γ point alone, Gaussian smearing of 0.01 eV and a dipole correction. Each gas is one molecule in a box, at the same cutoff. The PAW datasets are VASP's F_GW_new, H_GW, N_GW_new, O_GW_new and Si, whose projectors are applied in real space on slabs. Structures were converged on r²SCAN+rVV10's own forces, to 0.03 eV/Å unless a doubt says otherwise, by our optimiser, in which a learned potential only chooses the next point. Each energy is then a single point from a fresh start, with its total moment held at a whole number. Where a closed shell on a slab had orbitals that polarise easily, or a narrow gap, a start with opposed moments was tried too, and a triplet if that won, if the gap was narrow or, in r²SCAN+rVV10, if one atom had filled and empty levels close together. A molecule with a small gap was tried at other total moments. Other methods began from r²SCAN+rVV10's moments, and on a slab kept an open shell's total. The lowest state is given, and that search can miss a lower one. The values in HSE06-D3(BJ), rev-vdW-DF2 and RPBE are such single points on r²SCAN+rVV10's structures, and not those methods' own minima or saddles. RPBE has no dispersion term, so can put a state that dispersion binds, as it does a large adsorbed molecule, far too high. Short launches in RPBE start each run, seed its spins, and print the charges of r²SCAN+rVV10's orbitals, which they then hold still. Their energies and forces, of which VASP can warn, aren't used. HSE06's exact exchange is on VASP's coarser grid (PRECFOCK = Fast), which by an estimate puts about 1% of such cases off by 0.02 to 0.05 eV, or over 10% of a small value.", "search": "Paths were searched with the potential PET-MAD (PET-MAD-S 1.6, learned from r²SCAN without spin), with D3(BJ) added. From 2 choices of reacting atoms it relaxed 162 poses with the bonds half made, tried to climb from 12 of them to saddles, and drove the bonds from 16 other starts, and found 21 paths, repeats included. 5 of the lowest paths were then tried in DFT. The record gives one that runs downhill from the gas if there is one, and otherwise the lowest, preferring those without side reactions. Each saddle has a negative curvature in DFT, and was followed down on both sides. A lower path, or another reaction altogether, may exist. Any barrier between the gas and the path's start wasn't searched for in DFT. Beside those counts, a second search from 26 new starts, with another learned potential, offered DFT two further paths. The path that is given came from it. The lowest product was also sought by a second search, from new starts. Adsorbed forms were then sought again, by 114 relaxations on PET-MAD, this time also keeping those in which a proton passes to a base. Some began on the nearby NH₂ groups, which was only tried for hydrogen halides. DFT relaxed none of the new forms. DFT also relaxed an adsorbed form that an earlier search had met on this surface, for this step or another. That gave the adsorbed complex.", "zero_point_terms": "They are harmonic, from the vibrations of 10 atoms at and around the reacting bonds, with all the others held. DFT's are from central differences of 0.03 Å, which soften the turning of an X–H, so that a free H₂'s or HF's reads up to about 200i cm⁻¹. "}, "known_errors": ["Where 17 saddles from the same search were set against experiments, mostly for small molecules on silicon and metals, r²SCAN+rVV10's energy from the gas was off by 0.38 eV on average (70% of their mean size), and too low in 16. Against seven measured activation energies of eliminations from silanes, halodisilanes and germanes in the gas, r²SCAN+rVV10 with zero-point terms was off by 0.18 eV on average (8%), and missed our mark on the changes between like reactions (0.28 eV off, or about 100% of their mean size). On those molecules ωB97M-V (7%) and CCSD(T) (5%) met our marks. The highest step of one atom's removal didn't predict the measured activation energies of eight whole etches of Si and SiO₂, and missed our mark. Three of those, all by halogens or their atoms, had a stage for which no path to a stable product was found, and the other five were off by 0.8 eV on average (about 80%). These checks, and any counts of repeated searches, are from calculations in our DFT code, another code. The quickest 26 of 28 steps that were searched afresh in both codes had the same sort of outcome, though in one a search found only a part of the path. Their r²SCAN+rVV10 barriers and other energies differed by a mean 0.018 eV (under 2%), and by at most 0.05 eV but for two reaction energies (0.13 and 0.28 eV), whose searches probably found different products. The other 2 weren't compared.", "In a random 44 steps with a whole barrier, a harder search from another seed moved that by a mean 0.04 eV (3%), and lowered no highest saddle by over 0.05 eV, but in two it found only a barrier 0.3 or 0.5 eV (5 or 48%) higher. Of eight with a partial or stray path, it lowered one by 1.05 eV (75% of those barriers' mean). Of 11 with no barrier, it gave a saddle in one. ", "Energies are electronic ones, extrapolated to no smearing, with no zero-point, thermal or entropy terms and no spin–orbit coupling. They hold for this slab and coverage, and the slab's size wasn't varied for this case.", "A lower adsorbed form may still lie nearby. "], "doubts": ["This is one patch of 1.2 nm² of one glass, whose sites differ from each other and from other patches'. Its top has tetrahedra that share an edge, which may be unusually reactive."], "reacting_bonds": {"mechanism_searched": "The reacting Si atom gains F, and the O atom from which it parts gains H.", "site_and_mechanism": "directly", "bonds_to_form": ["Si84–F116", "O74–H117"], "bonds_to_break": ["F116–H117", "Si84–O74"]}, "outcome": "Two saddles were found on the path.", "values": [{"quantity": "barrier", "definition": "The energy of saddle 1 less that of the adsorbed complex. It's the path's largest rise from a minimum to a later saddle. The path itself starts 0.37 eV above the latter, and no barrier between those two was calculated.", "eV": {"r²SCAN+rVV10": 1.05, "HSE06-D3(BJ)": 1.15, "rev-vdW-DF2": 1.03, "RPBE": 1.24}, "agreement": "The slab's 3 methods with dispersion span 0.12 eV, or 11% of r²SCAN+rVV10's value.", "zero_point_term_to_add_eV": {"r²SCAN+rVV10": -0.04}}, {"quantity": "saddle's energy from the gas", "definition": "The energy of saddle 1 less that of the reactants apart. It's negative where the saddle lies below the gas's level.", "eV": {"r²SCAN+rVV10": 0.06, "HSE06-D3(BJ)": 0.23, "rev-vdW-DF2": 0.09, "RPBE": 0.63}, "agreement": "The slab's 3 methods with dispersion agree on the sign, and span 0.17 eV. RPBE, without dispersion, has the same sign as r²SCAN+rVV10.", "zero_point_term_to_add_eV": {"r²SCAN+rVV10": 0.05}}, {"quantity": "reverse barrier", "definition": "The energy of saddle 1 less that of the path's end. It's the largest such rise on the way back from the path's end.", "eV": {"r²SCAN+rVV10": 0.42, "HSE06-D3(BJ)": 0.45, "rev-vdW-DF2": 0.36, "RPBE": 0.49}, "agreement": "The slab's 3 methods with dispersion span 0.09 eV, or 21% of r²SCAN+rVV10's value.", "zero_point_term_to_add_eV": {"r²SCAN+rVV10": -0.06}}, {"quantity": "adsorption energy", "definition": "The energy of the adsorbed complex less that of the reactants apart. It's negative where the gas binds, before it reacts. Only places near the reacting sites were searched.", "eV": {"r²SCAN+rVV10": -0.99, "HSE06-D3(BJ)": -0.92, "rev-vdW-DF2": -0.94, "RPBE": -0.61}, "agreement": "The slab's 3 methods with dispersion agree on the sign, and span 0.07 eV, or 7% of r²SCAN+rVV10's value. RPBE, without dispersion, has the same sign as r²SCAN+rVV10.", "zero_point_term_to_add_eV": {"r²SCAN+rVV10": 0.09}}, {"quantity": "reaction energy", "definition": "The energy of the path's end less that of the reactants apart. It's negative where the step releases energy. The product is the minimum in which this path ends, and may not be the lowest.", "eV": {"r²SCAN+rVV10": -0.36, "HSE06-D3(BJ)": -0.21, "rev-vdW-DF2": -0.27, "RPBE": 0.14}, "agreement": "The slab's 3 methods with dispersion agree on the sign, and span 0.15 eV, or 42% of r²SCAN+rVV10's value. RPBE, without dispersion, has the opposite sign to r²SCAN+rVV10.", "zero_point_term_to_add_eV": {"r²SCAN+rVV10": 0.12}}, {"quantity": "reaction energy to the lowest product found", "definition": "The same equation's energy, to the lowest product of a separate search over sites and conformers, which a learned potential proposed and DFT relaxed. No path to that product was calculated. This case's series take this value. Its route or site: directly. In it O78 is bonded to H117 and Si76; Si84 is bonded to F116, O74, N113 and N77; F116 is bonded to Si84; H117 is bonded to O78.", "eV": {"r²SCAN+rVV10": -0.65, "HSE06-D3(BJ)": -0.61, "rev-vdW-DF2": -0.49, "RPBE": -0.09}, "agreement": "The slab's 3 methods with dispersion agree on the sign, and span 0.16 eV, or 25% of r²SCAN+rVV10's value. RPBE, without dispersion, has the same sign as r²SCAN+rVV10."}], "rate_constants": {"about": "log₁₀ of rates in s⁻¹ over one saddle at one site, by harmonic transition-state theory. Each takes its method's energies, and r²SCAN+rVV10's quantum vibrations of the atoms that the zero-point terms cover, with those under 50 cm⁻¹ raised to that. The spread is that of the methods with dispersion. It isn't the whole error, since tunnelling, other paths, anharmonic motion and the other atoms' entropy are left out. None is given where a barrier is too low for the theory, or from a molecule that the method binds by under 3kT. They haven't been checked against measurements, and aren't rates of growth or etching.", "tables": [{"of": "From the gas over saddle 1. It's for a free site and an ideal gas at 1 Torr, and holds while adsorbed molecules mostly desorb again. None is given where they would mostly fill the site.", "rates": [{"celsius": 250, "log10_per_second": {"r²SCAN+rVV10": 1.5, "HSE06-D3(BJ)": -0.1, "rev-vdW-DF2": 1.2, "RPBE": -4.0}, "spread_in_decades": 1.6}, {"celsius": 600, "log10_per_second": {"r²SCAN+rVV10": 1.9, "HSE06-D3(BJ)": 0.9, "rev-vdW-DF2": 1.7, "RPBE": -1.4}, "spread_in_decades": 1.0}]}, {"of": "From the adsorbed complex over saddle 1. The molecule can desorb instead, so this doesn't rank gases by how readily they react.", "rates": [{"celsius": 25, "log10_per_second": {"r²SCAN+rVV10": -4.4, "HSE06-D3(BJ)": -6.1, "rev-vdW-DF2": -4.1, "RPBE": -7.7}, "spread_in_decades": 2.0}, {"celsius": 250, "log10_per_second": {"r²SCAN+rVV10": 3.1, "HSE06-D3(BJ)": 2.2, "rev-vdW-DF2": 3.3, "RPBE": 1.3}, "spread_in_decades": 1.1}, {"celsius": 600, "log10_per_second": {"r²SCAN+rVV10": 7.2, "HSE06-D3(BJ)": 6.6, "rev-vdW-DF2": 7.3, "RPBE": 6.1}, "spread_in_decades": 0.7}]}, {"of": "Backwards from the path's end over saddle 1.", "rates": [{"celsius": 25, "log10_per_second": {"r²SCAN+rVV10": 6.5, "HSE06-D3(BJ)": 6.1, "rev-vdW-DF2": 7.5, "RPBE": 5.3}, "spread_in_decades": 1.4}, {"celsius": 250, "log10_per_second": {"r²SCAN+rVV10": 9.2, "HSE06-D3(BJ)": 8.9, "rev-vdW-DF2": 9.7, "RPBE": 8.5}, "spread_in_decades": 0.8}, {"celsius": 600, "log10_per_second": {"r²SCAN+rVV10": 10.6, "HSE06-D3(BJ)": 10.5, "rev-vdW-DF2": 10.9, "RPBE": 10.2}, "spread_in_decades": 0.4}]}]}, "states": {"about": "All of these are r²SCAN+rVV10's, unless a key names another method. An atom's number is its place in the cell, and a bonded neighbour is any atom within about 1.3 times the sum of the covalent radii, which at a saddle can be a mere contact. Energies count from the surface before the step, with any arriving gas far away. An imaginary wavenumber is from DFT's curvature along a direction that the optimiser's model gave, so its size is roughly a lower limit. Stiff vibrations are the harmonic ones above 1300 cm⁻¹, of the atoms around the reacting bonds alone. A slab's gap and edges are those of the whole thin slab at its k-points, surface states and underside included, so they aren't the material's own. Where a molecule has no bound empty level, its LUMO is a state of its box. The dipole is the whole cell's, and is positive where its positive end is on top. Bader's charges are from VASP's smooth valence density, in basins that critic2 found, and in tests lay up to 0.23 e from those of our DFT code (about 6% of Si's, and 10% of H's). ", "in_order": [{"state": "the surface before the step", "is": "a minimum", "lengths_Å": {"Si84–O74": 1.63}, "stiff_vibrations_per_cm": [1572, 3529, 3615], "bonded_neighbours_Å": {"O74": "Si84 1.63, Si60 1.64", "Si84": "O74 1.63, O78 1.64, N113 1.71, N77 1.72"}, "bader_charges_e": {"O74": -1.63, "Si84": 3.18}, "gap_eV": {"r²SCAN+rVV10": 4.44, "HSE06-D3(BJ)": 5.19}, "band_edges_from_the_vacuum_eV": {"r²SCAN+rVV10": {"highest_filled": -5.58, "lowest_empty": -1.15}, "HSE06-D3(BJ)": {"highest_filled": -6.25, "lowest_empty": -1.06}}, "dipole_e_Å": -0.11, "angles_deg": {"Si84–O74–Si60": 126}}, {"state": "the arriving gas", "is": "a molecule of HF", "lengths_Å": {"F116–H117": 0.92}, "stiff_vibrations_per_cm": [4055], "bonded_neighbours_Å": {"F116": "H117 0.92", "H117": "F116 0.92"}, "bader_charges_e": {"F116": -0.77, "H117": 0.77}, "homo_lumo_gap_eV": {"r²SCAN+rVV10": 9.72, "HSE06-D3(BJ)": 10.73}}, {"state": "the adsorbed complex", "is": "a minimum off the path, the lowest that was found with the gas whole, which may lie at another site", "energy_eV": -0.99, "lengths_Å": {"F116–H117": 1.03, "H117–N113": 1.49, "F116–H110": 1.73}, "stiff_vibrations_per_cm": [1582, 2160, 3451, 3531], "bonded_neighbours_Å": {"H110": "O109 0.98", "N113": "H115 1.02, H114 1.02, Si84 1.76", "F116": "H117 1.03", "H117": "F116 1.03"}, "bader_charges_e": {"H110": 0.71, "N113": -1.61, "F116": -0.8, "H117": 0.7, "sum over the atoms from the gas": -0.1}, "gap_eV": {"r²SCAN+rVV10": 4.46, "HSE06-D3(BJ)": 5.25}, "dipole_e_Å": -0.23}, {"state": "the path's start", "is": "a minimum", "energy_eV": -0.62, "lengths_Å": {"Si84–F116": 3.26, "O74–H117": 1.62, "F116–H117": 0.96, "Si84–O74": 1.66}}, {"state": "saddle 1", "is": "a saddle", "energy_eV": 0.06, "lengths_Å": {"Si84–F116": 2.18, "O74–H117": 1.03, "F116–H117": 1.48, "Si84–O74": 1.75}, "angles_deg": {"H117–F116–Si84": 68, "O74–Si84–F116": 68, "F116–H117–O74": 126, "Si84–O74–H117": 97}, "imaginary_wavenumber_per_cm": 264, "stiff_vibrations_per_cm": [1560, 2775, 3573, 3675], "bonded_neighbours_Å": {"O74": "H117 1.03, Si60 1.71, Si84 1.75", "Si84": "O78 1.63, O74 1.75, N113 1.68, N77 1.75, F116 2.18", "F116": "Si84 2.18", "H117": "O74 1.03"}, "bader_charges_e": {"O74": -1.59, "Si84": 3.19, "F116": -0.82, "H117": 0.73, "sum over the atoms from the gas": -0.1}, "gap_eV": {"r²SCAN+rVV10": 4.54, "HSE06-D3(BJ)": 5.32}, "dipole_e_Å": -0.35}, {"state": "intermediate 1", "is": "a minimum", "energy_eV": -0.24, "lengths_Å": {"Si84–F116": 1.73, "O74–H117": 0.97, "F116–H117": 2.13, "Si84–O74": 1.84}}, {"state": "saddle 2", "is": "a saddle", "energy_eV": -0.01, "lengths_Å": {"Si84–F116": 1.65, "O74–H117": 0.97, "F116–H117": 2.25, "Si84–O74": 2.12}, "angles_deg": {"H117–F116–Si84": 86, "O74–Si84–F116": 74, "F116–H117–O74": 81, "Si84–O74–H117": 116}, "stiff_vibrations_per_cm": [1582, 3435, 3512, 3744], "bonded_neighbours_Å": {"O74": "H117 0.97, Si60 1.68, Si84 2.12", "Si84": "O78 1.64, O74 2.12, F116 1.65, N77 1.75, N113 1.78", "F116": "Si84 1.65", "H117": "O74 0.97"}, "bader_charges_e": {"O74": -1.54, "Si84": 3.19, "F116": -0.87, "H117": 0.72, "sum over the atoms from the gas": -0.15}, "gap_eV": {"r²SCAN+rVV10": 4.48, "HSE06-D3(BJ)": 5.28}, "dipole_e_Å": -0.19}, {"state": "the path's end", "is": "a minimum", "energy_eV": -0.36, "lengths_Å": {"Si84–F116": 1.59, "O74–H117": 0.97, "F116–H117": 3.1, "Si84–O74": 2.64}, "stiff_vibrations_per_cm": [1566, 3491, 3582, 3714], "bonded_neighbours_Å": {"O74": "H117 0.97, Si60 1.64", "Si84": "F116 1.59, O78 1.64, N77 1.70, N113 1.75", "F116": "Si84 1.59", "H117": "O74 0.97"}, "bader_charges_e": {"O74": -1.48, "Si84": 3.19, "F116": -0.85, "H117": 0.67, "sum over the atoms from the gas": -0.18}, "gap_eV": {"r²SCAN+rVV10": 4.5, "HSE06-D3(BJ)": 5.31}, "dipole_e_Å": -0.23}]}, "structures": {"about": "Positions in Å of the reacting groups and the atoms that hold them, with the vacuum along +z. The minima and saddles are r²SCAN+rVV10's. The slab is periodic in its plane, so two bonded atoms may be printed a cell apart.", "the path's start": "Si60 5.92 0.18 13.46; O74 6.60 1.00 14.76; N77 4.35 2.43 14.84; O78 6.75 3.71 14.77; Si84 5.96 2.41 15.38; N113 6.13 2.37 17.07; F116 8.06 0.28 16.70; H117 7.58 0.35 15.87", "saddle 1": "Si60 5.86 0.13 13.37; O74 6.55 0.99 14.68; N77 4.40 2.39 14.89; O78 6.67 3.79 14.89; Si84 6.02 2.43 15.53; N113 5.84 2.31 17.19; F116 8.09 1.92 16.02; H117 7.52 0.98 15.04", "saddle 2": "Si60 5.86 0.15 13.37; O74 6.61 0.99 14.62; N77 4.48 2.31 14.88; O78 6.78 3.82 15.09; Si84 5.93 2.62 15.81; N113 5.13 3.33 17.23; F116 7.07 1.85 16.71; H117 7.46 0.62 14.87", "the path's end": "Si60 5.92 0.15 13.43; O74 6.74 0.90 14.65; N77 4.44 2.44 14.88; O78 6.93 3.71 15.03; Si84 5.71 3.00 15.86; N113 5.15 4.26 16.95; F116 6.21 1.96 16.95; H117 7.69 0.90 14.45"}, "run_times": ["search for the lowest product with the learned potential PET-MAD and D3(BJ) (117 atoms): 588 s on 16 vCPUs (AMD EPYC).", "search for the step's paths with the learned potential PET-MAD and D3(BJ) (117 atoms): 3,557 s on 16 vCPUs (AMD EPYC).", "starts for a second search with the learned potential PET-MAD and D3(BJ) (117 atoms): 433 s on 8 vCPUs (AMD EPYC).", "searches for saddles and their ends with a learned potential, and not DFT (117 atoms): 56 s on one shared H100.", "single points on a second search's paths with the learned potential PET-MAD and D3(BJ) (117 atoms): 152 s on 4 vCPUs (AMD EPYC).", "r²SCAN+rVV10 relaxation in VASP, with the learned potential PET-MAD choosing the steps, 9 runs (115 to 117 atoms): 247 to 912 s each on 32 vCPUs (AMD EPYC, Intel Xeon).", "r²SCAN+rVV10 single point in VASP, after a rough start in RPBE, 14 runs (115 to 117 atoms): 183 to 392 s each on 32 vCPUs (AMD EPYC, Intel Xeon).", "r²SCAN+rVV10 relaxation of a molecule in VASP, with the learned potential PET-MAD choosing the steps (2 atoms): 112 s on 8 vCPUs (AMD EPYC).", "r²SCAN+rVV10 single point of a molecule in VASP, after a rough start in RPBE (2 atoms): 94 s on 8 vCPUs (AMD EPYC).", "r²SCAN+rVV10 search for saddles and their ends in VASP, with the learned potential PET-MAD choosing the steps (117 atoms): 5,148 s on 32 vCPUs (AMD EPYC).", "first guesses at the step's saddles with the learned potential PET-MAD and D3(BJ) (117 atoms): 374 s on 16 vCPUs (AMD EPYC).", "relaxations with a learned potential, and not DFT (117 atoms): 67 s on one shared H100.", "checks of the proposed structures with the learned potential PET-MAD and D3(BJ) (117 atoms): 20 s on 8 vCPUs (Intel Xeon).", "rev-vdW-DF2 single point in VASP, after a rough start in RPBE, 6 runs (115 to 117 atoms): 119 to 245 s each on 16 vCPUs (AMD EPYC, Intel Xeon).", "RPBE single point in VASP, after a rough start in RPBE, 6 runs (115 to 117 atoms): 144 to 233 s each on 16 vCPUs (AMD EPYC, Intel Xeon).", "HSE06-D3(BJ) single point in VASP, after a rough start in RPBE, 6 runs (115 to 117 atoms): 230 to 294 s each on 32 vCPUs (AMD EPYC, Intel Xeon).", "rev-vdW-DF2 single point of a molecule in VASP, after a rough start in RPBE (2 atoms): 34 s on 8 vCPUs (AMD EPYC).", "RPBE single point of a molecule in VASP, after a rough start in RPBE (2 atoms): 20 s on 8 vCPUs (AMD EPYC).", "HSE06-D3(BJ) single point of a molecule in VASP, after a rough start in RPBE (2 atoms): 30 s on 8 vCPUs (AMD EPYC).", "r²SCAN+rVV10 force constants by finite differences in VASP, 5 runs (115 to 117 atoms): 2,974 to 10,486 s each on 32 vCPUs (AMD EPYC, Intel Xeon).", "r²SCAN+rVV10 force constants by finite differences in VASP (2 atoms): 263 s on 8 vCPUs (AMD EPYC).", "search for adsorbed complexes with the learned potential PET-MAD and D3(BJ) (117 atoms): 564 s on 16 vCPUs (Intel Xeon)."]}